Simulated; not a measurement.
{"material": "amorphous SiO₂/largely crystalline HfO₂ with an oxide layer of 50% Ca and 50% Dy", "family": "dipole layers between amorphous silica and largely crystalline hafnia", "design": {"dopant": "Ca", "codopant": "Dy", "share": 50}, "added_cations_1e14_per_cm2": {"Ca": 3.63, "Dy": 3.63}, "method": "Learned potentials made this structure. NEP89 quenched the two films, and PET-MAD relaxed them, and then, with every mass set to 25 u, melted the middle of the stack at 5000 K, held it at 3200 K for 4.5 ps, cooled it to 1400 K in 9 ps and then to 100 K, and relaxed it. r²SCAN in our DFT code at 500 eV (PAW, Γ point, dipole correction) then relaxed it for up to 12 steps, towards 0.12 eV/Å. Atoms tagged 0 stayed where the potentials put them, and those tagged 2 moved as one body. The undoped stacks' and crystalline oxides' values were calculated beforehand in our DFT code, with the same PAW files. A threshold shift is the vacuum step of a blank, which is the same stack with a layer of HfO₂, less this stack's. The learned potential is poor for open 4f shells, so it melted Y in place of Dy, and only the DFT relaxation tells the two apart. There Dy is trivalent, with its 4f electrons held in the core, so their levels are left out of the gap.", "check_against_measurements": "This method missed its check: for six elements, differences between mean shifts were 0.32 V off, where 0.25 was allowed and predicting no change gives 0.44. That supports a large change's direction, and not its size. The other quantities are unchecked. No measured shift was compared for Ca. Measured with Dy alone, in other stacks: about −0.25 V from a 1 nm cap, of which an unknown share reached the interface (Van Elshocht et al., Journal of Vacuum Science and Technology B 27, 209, 2009).", "limits": "There is no silicon channel, gate metal or fixed charge, and the layer was put at the interface by hand. The potentials have no explicit long-range electrostatics. PET-MAD's energies favour large dipoles more than r²SCAN's do, so it probably exaggerates differences between layers. The slab's free faces can set its gap. The melt's height is fixed by an assumed volume for each oxide, which the added thickness mostly repeats.", "note": "This is one small glass. Its step scatters from glass to glass by 0.6 to 1.2 V, depending on the layer, so only the mean of many is a prediction. A state's shares are as our DFT code divides it among the atoms, and another division would give other shares.", "caution": "Some of these results are doubtful; see the notes after them.", "zero_of_the_shifts": "The blank only adds HfO₂ to HfO₂, which should shift nothing, yet its vacuum step lies 0.26 ± 0.05 V from that of the stack with no layer, for an unknown cause. So the zero of these shifts is unsure by about that much, and those from the blank were mostly more negative than the measured ones.", "threshold_shift_of_all_cells_V": {"mean": -0.68, "standard_error": 0.082, "cells": 128, "mean_from_the_stack_with_no_layer": -0.415}, "r2SCAN": {"vacuum_step_hafnia_less_silica_eV": -0.329, "slab_gap_eV": 3.743, "highest_filled_state_shares": {"O": 0.95, "Si": 0.0, "Hf": 0.05, "Ca": 0.0, "Dy": 0.0}, "lowest_empty_state_shares": {"O": 0.69, "Si": 0.29, "Hf": 0.0, "Ca": 0.01, "Dy": 0.01}, "threshold_shift_V": -1.674, "largest_force_left_eV_per_angstrom": 0.091, "dopants": {"Ca": {"effective_coordination_number": 4.47, "oxygen_bond_angstrom": 2.34, "share_of_its_oxygens_on_Si": 0.38, "share_of_its_oxygens_on_Hf": 0.5}, "Dy": {"effective_coordination_number": 5.33, "oxygen_bond_angstrom": 2.284, "share_of_its_oxygens_on_Si": 0.35, "share_of_its_oxygens_on_Hf": 0.53}}, "Si_O_Si_bridges": 45, "oxygens_on_one_Si": 6, "O_O_bonds": 0}, "structure_from_the_learned_potentials": {"cell_angstrom": [10.5, 10.5, 30.0], "elements": "O O Si O Si Si Si O O O O Si O O O O O O O Si O Si O Si O Si Si O O Si O Si O O O O O Si O O Si O Si Si O O Si O O O O Si Si O O O Si O Si O O O O O O O O Si O Si Si O Hf O O Hf O Hf O O Hf O Hf O O O O O Hf Hf O O Hf O O O O Hf O O Hf O O O O O O O Hf Hf O O O O Hf O Hf O Hf Hf O O Hf Hf Hf O O Hf O O Hf O Hf O O O O Hf O Hf O O O O Ca Ca Dy O O O Dy O O Ca O O Dy Ca Dy O O O", "tags": "011100011011011010010101011011011011110001000101111110110001100010011101221111111222212112211211212112111122122121222221122211212222211122112121111111111111111111", "positions_angstrom": [[1.367, 3.552, 9.461], [1.138, 4.843, 11.753], [6.994, 4.706, 9.936], [4.84, 3.952, 13.197], [2.68, 0.043, 7.666], [1.785, 3.06, 7.965], [7.221, 2.867, 6.35], [0.367, 9.663, 12.447], [4.294, 6.39, 12.509], [1.906, 1.447, 7.898], [6.571, 10.061, 11.986], [4.032, 8.001, 12.65], [5.672, 4.278, 9.053], [0.879, 8.768, 15.023], [8.584, 0.895, 17.087], [3.459, 10.0, 9.012], [0.182, 3.271, 14.492], [0.466, 3.497, 7.04], [2.461, 7.602, 8.992], [1.07, 2.207, 13.609], [6.526, 1.433, 5.949], [1.926, 7.648, 14.498], [8.234, 2.994, 7.702], [7.79, 10.079, 10.887], [9.153, 5.465, 6.972], [5.541, 5.365, 12.706], [8.009, 2.384, 11.514], [6.089, 9.77, 7.183], [8.606, 0.97, 10.972], [5.966, 0.852, 12.879], [8.081, 5.749, 9.29], [10.387, 8.734, 11.232], [0.89, 2.305, 11.985], [5.876, 3.805, 6.563], [2.618, 2.691, 13.929], [0.124, 7.175, 11.658], [6.356, 5.296, 11.302], [1.623, 3.468, 11.062], [10.291, 7.312, 8.285], [7.688, 7.738, 7.76], [4.943, 3.433, 7.873], [9.047, 9.455, 14.464], [8.811, 6.591, 8.093], [9.366, 3.856, 6.82], [3.839, 0.305, 6.518], [3.984, 8.56, 11.128], [5.399, 0.698, 6.915], [3.2, 3.187, 11.341], [9.455, 5.293, 13.283], [6.519, 5.898, 13.851], [2.513, 8.238, 13.124], [0.342, 5.913, 12.661], [9.191, 3.842, 14.024], [5.242, 8.067, 8.973], [7.973, 3.483, 10.364], [0.646, 0.813, 14.291], [3.756, 8.474, 9.544], [8.5, 3.417, 5.43], [6.584, 8.789, 8.35], [6.499, 2.108, 11.981], [1.172, 6.269, 14.022], [1.533, 9.385, 7.369], [3.312, 3.668, 7.663], [7.314, 9.8, 9.399], [4.986, 8.645, 13.77], [0.505, 9.265, 9.762], [5.182, 1.82, 8.105], [0.033, 9.807, 14.046], [8.799, 2.834, 12.832], [3.83, 2.758, 12.782], [1.046, 8.33, 8.548], [8.744, 8.822, 11.269], [8.465, 9.705, 23.035], [4.967, 0.641, 24.563], [6.869, 7.926, 15.822], [1.525, 0.21, 19.067], [1.413, 9.415, 20.792], [4.854, 5.369, 19.011], [8.324, 6.955, 20.283], [4.996, 9.438, 20.874], [10.2, 2.717, 20.51], [10.212, 5.573, 22.754], [1.46, 4.454, 23.039], [3.215, 0.317, 22.751], [3.213, 5.565, 22.745], [10.06, 9.275, 18.744], [10.215, 0.322, 22.743], [8.379, 1.678, 20.612], [1.471, 5.18, 18.976], [6.715, 7.041, 24.136], [1.463, 0.639, 24.564], [5.059, 6.194, 17.156], [5.011, 0.159, 19.152], [1.46, 3.082, 24.514], [3.453, 3.896, 18.848], [1.436, 4.144, 20.759], [4.96, 3.083, 24.518], [8.638, 5.382, 19.045], [3.212, 3.039, 22.557], [5.234, 3.428, 16.257], [6.699, 2.9, 20.41], [8.462, 5.893, 24.57], [3.034, 7.288, 15.582], [1.521, 1.627, 20.632], [1.456, 6.912, 20.743], [10.236, 1.318, 19.02], [10.213, 8.296, 22.557], [6.714, 8.294, 22.553], [6.755, 8.223, 20.495], [10.214, 7.043, 24.142], [4.964, 5.892, 24.559], [5.147, 6.96, 20.224], [10.215, 3.046, 22.556], [6.484, 0.731, 14.362], [3.215, 7.038, 24.132], [3.214, 8.291, 22.548], [10.215, 1.79, 24.137], [6.716, 0.322, 22.746], [6.715, 1.788, 24.141], [3.299, 2.709, 20.49], [8.475, 9.464, 20.896], [8.465, 0.64, 24.563], [1.464, 9.705, 23.035], [3.214, 1.788, 24.142], [10.275, 8.01, 20.358], [4.975, 4.209, 20.906], [8.463, 8.335, 24.509], [3.14, 7.944, 20.364], [4.963, 8.333, 24.507], [8.466, 3.081, 24.511], [4.963, 4.45, 23.038], [6.715, 5.569, 22.747], [8.464, 4.457, 23.041], [3.229, 9.273, 18.852], [6.738, 4.416, 18.901], [8.495, 4.19, 20.91], [1.466, 8.333, 24.508], [4.965, 9.704, 23.035], [5.05, 1.648, 20.699], [8.442, 0.293, 19.079], [1.466, 5.892, 24.565], [1.446, 1.011, 17.16], [6.709, 3.043, 22.56], [10.013, 3.855, 18.792], [3.307, 5.087, 15.991], [3.37, 2.13, 16.926], [4.896, 8.474, 16.204], [4.984, 0.168, 17.01], [1.557, 4.189, 17.14], [4.374, 1.228, 12.795], [6.756, 5.386, 16.002], [6.79, 9.36, 18.828], [8.328, 6.115, 17.257], [8.904, 8.377, 16.685], [8.288, 3.712, 15.341], [3.036, 6.438, 18.865], [10.38, 2.422, 16.982], [7.234, 8.33, 13.684], [6.608, 1.652, 16.332], [10.414, 6.473, 18.874], [6.622, 1.516, 18.769], [3.317, 1.286, 18.972]]}, "structure_after_r2SCAN": {"cell_angstrom": [10.5, 10.5, 30.0], "elements": "O O Si O Si Si Si O O O O Si O O O O O O O Si O Si O Si O Si Si O O Si O Si O O O O O Si O O Si O Si Si O O Si O O O O Si Si O O O Si O Si O O O O O O O O Si O Si Si O Hf O O Hf O Hf O O Hf O Hf O O O O O Hf Hf O O Hf O O O O Hf O O Hf O O O O O O O Hf Hf O O O O Hf O Hf O Hf Hf O O Hf Hf Hf O O Hf O O Hf O Hf O O O O Hf O Hf O O O O Ca Ca Dy O O O Dy O O Ca O O Dy Ca Dy O O O", "tags": "011100011011011010010101011011011011110001000101111110110001100010011101221111111222212112211211212112111122122121222221122211212222211122112121111111111111111111", "positions_angstrom": [[1.367, 3.552, 9.461], [1.27, 4.927, 11.733], [6.985, 4.73, 9.932], [4.883, 4.004, 13.135], [2.68, 0.043, 7.666], [1.785, 3.06, 7.965], [7.221, 2.867, 6.35], [0.422, 9.768, 12.374], [4.278, 6.447, 12.598], [1.906, 1.447, 7.898], [6.588, 10.109, 11.925], [4.044, 8.075, 12.662], [5.672, 4.278, 9.053], [0.823, 8.878, 14.954], [8.898, 1.175, 16.818], [3.459, 10.0, 9.012], [0.289, 3.408, 14.36], [0.466, 3.497, 7.04], [2.461, 7.602, 8.992], [1.14, 2.281, 13.533], [6.526, 1.433, 5.949], [1.941, 7.796, 14.495], [8.234, 2.994, 7.702], [7.825, 10.115, 10.864], [9.153, 5.465, 6.972], [5.557, 5.436, 12.676], [8.05, 2.421, 11.467], [6.089, 9.77, 7.183], [8.645, 1.007, 10.919], [6.012, 0.91, 12.802], [8.081, 5.749, 9.29], [10.413, 8.784, 11.228], [0.938, 2.37, 11.921], [5.876, 3.805, 6.563], [2.694, 2.726, 13.85], [0.199, 7.238, 11.623], [6.307, 5.381, 11.241], [1.689, 3.533, 11.038], [10.291, 7.312, 8.285], [7.688, 7.738, 7.76], [4.943, 3.433, 7.873], [9.03, 9.616, 14.293], [8.811, 6.591, 8.093], [9.366, 3.856, 6.82], [3.839, 0.305, 6.518], [4.005, 8.554, 11.114], [5.399, 0.698, 6.915], [3.266, 3.226, 11.265], [9.534, 5.371, 13.171], [6.592, 5.982, 13.753], [2.538, 8.385, 13.12], [0.447, 5.993, 12.629], [9.276, 3.933, 13.917], [5.242, 8.067, 8.973], [8.001, 3.539, 10.341], [0.649, 0.926, 14.222], [3.756, 8.474, 9.544], [8.5, 3.417, 5.43], [6.584, 8.789, 8.35], [6.525, 2.156, 11.873], [1.246, 6.385, 13.99], [1.533, 9.385, 7.369], [3.312, 3.668, 7.663], [7.314, 9.8, 9.399], [5.038, 8.751, 13.716], [0.505, 9.265, 9.762], [5.182, 1.82, 8.105], [0.033, 9.934, 13.954], [8.845, 2.879, 12.778], [3.898, 2.798, 12.705], [1.046, 8.33, 8.548], [8.773, 8.859, 11.265], [8.785, 10.067, 22.723], [5.287, 1.003, 24.25], [6.977, 8.094, 15.689], [1.833, 0.511, 18.772], [1.75, 9.755, 20.469], [5.115, 5.68, 18.781], [8.626, 7.3, 19.949], [5.32, 9.788, 20.569], [10.519, 3.038, 20.222], [10.533, 5.935, 22.442], [1.781, 4.816, 22.727], [3.535, 0.679, 22.439], [3.534, 5.927, 22.432], [10.359, 9.579, 18.46], [10.535, 0.684, 22.431], [8.687, 2.022, 20.317], [1.778, 5.433, 18.632], [7.035, 7.403, 23.824], [1.783, 1.001, 24.252], [5.238, 6.458, 16.911], [5.324, 0.493, 18.866], [1.78, 3.444, 24.202], [3.724, 4.206, 18.564], [1.738, 4.47, 20.451], [5.28, 3.445, 24.205], [8.971, 5.702, 18.756], [3.533, 3.401, 22.245], [5.479, 3.699, 16.03], [7.017, 3.239, 20.098], [8.782, 6.255, 24.258], [3.076, 7.52, 15.566], [1.83, 1.949, 20.343], [1.759, 7.278, 20.525], [10.555, 1.614, 18.754], [10.534, 8.658, 22.245], [7.034, 8.656, 22.241], [7.064, 8.553, 20.196], [10.535, 7.405, 23.83], [5.284, 6.254, 24.247], [5.463, 7.306, 19.927], [10.535, 3.408, 22.244], [6.592, 0.864, 14.25], [3.535, 7.4, 23.82], [3.534, 8.653, 22.236], [10.536, 2.152, 23.825], [7.036, 0.684, 22.434], [7.035, 2.15, 23.829], [3.596, 3.021, 20.197], [8.776, 9.811, 20.593], [8.786, 1.002, 24.251], [1.784, 10.067, 22.723], [3.535, 2.15, 23.83], [10.594, 8.321, 20.073], [5.295, 4.548, 20.598], [8.784, 8.697, 24.197], [3.438, 8.271, 20.083], [5.284, 8.695, 24.194], [8.786, 3.443, 24.199], [5.284, 4.812, 22.726], [7.035, 5.931, 22.435], [8.785, 4.819, 22.729], [3.582, 9.543, 18.504], [7.037, 4.76, 18.554], [8.802, 4.536, 20.592], [1.786, 8.695, 24.196], [5.286, 10.066, 22.723], [5.368, 1.997, 20.394], [8.763, 0.601, 18.814], [1.786, 6.254, 24.253], [1.736, 1.275, 16.866], [7.029, 3.405, 22.248], [10.321, 4.15, 18.489], [3.609, 5.309, 15.718], [3.663, 2.344, 16.604], [5.015, 8.708, 16.127], [5.257, 0.478, 16.764], [1.848, 4.448, 16.83], [4.419, 1.263, 12.712], [6.971, 5.609, 15.908], [7.119, 9.66, 18.505], [8.68, 6.381, 16.946], [9.003, 8.65, 16.524], [8.409, 3.833, 15.249], [3.313, 6.733, 18.66], [10.643, 2.675, 16.743], [7.282, 8.383, 13.57], [6.906, 1.954, 16.108], [10.746, 6.767, 18.623], [6.943, 1.836, 18.478], [3.615, 1.585, 18.691]]}, "notes_on_the_results": {"known_limit": "Where our DFT code holds a lanthanide's 4f shell in the core, it uses pslibrary's PAW files with an added f projector. That projector was set by agreement with VASP, so a repeat in VASP isn't wholly independent. "}, "run_times": ["melt and quench of 2 cells with the learned potential PET-MAD, 64 runs (162 atoms): 2,986 to 5,353 s each on 4 vCPUs (AMD EPYC, Intel Xeon).", "r²SCAN relaxation in our DFT code, 128 runs (162 atoms): 137 to 1,012 s each on 16 vCPUs (AMD EPYC, Intel Xeon).", "HSE06 single point in our DFT code, 4 runs (162 atoms): 480 to 729 s each on 16 vCPUs (AMD EPYC)."]}